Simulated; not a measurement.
{"formula": "Cs2NaErF6", "space_group": "Fm-3m", "property": "Seebeck coefficient against doping and temperature", "of": {"carriers": "holes"}, "method": {"name": "Boltzmann equation at a constant relaxation time, on r²SCAN's bands with spin–orbit coupling", "program": "VASP 6.6.1 and BoltzTraP2 26.3.1", "known_error": "In our only tests with gaps over 1 eV in r²SCAN, on three oxides and TiCoSb, whose gaps reach 2.2 eV, it fell short of all 14 measured coefficients, typically by a third."}, "notes": ["The bands are VASP's, with its own PAW files, since our DFT code can't give spin–orbit coupling with the PAW files that we made to hold 4f in the core. So their gap without the coupling can differ from the ground state's.", "BoltzTraP2 interpolated the bands from 36 k-points that symmetry leaves distinct, and misses further points near the edges by about 2 meV.", "Each mass is that of one parabolic band with as many holes and the same conductivity or Seebeck coefficient.", "While one sign of carrier conducts, the coefficient depends on how the relaxation time changes with energy, and not on its length. The second set of values has scattering in proportion to the density of states, which in doped crystals missed measurements by more, nearly always falling short, and sometimes had the wrong sign.", "Doping only moves the Fermi level in the static crystal's bands, which is crude at 10²¹ per cm³. Phonon drag and polarons are left out, and whether the crystal can be so doped or so heated isn't calculated.", "The remaining notes are on the crystal's structure and ground state.", "Er is calculated as trivalent, with its 4f electrons held in the core, so their moment and levels are left out. Its PAW file is pslibrary's, regenerated with an added f projector that was set by agreement with VASP.", "The gap in r²SCAN is usually too narrow, but the 4f levels that are left out, above all Pr's and Tb's, can really lie inside a wide gap, and make the real one narrower still."], "caution": "Some of these results are doubtful; see the notes after them.", "values": {"net_doping_per_cm3": [1e+18, 1e+19, 1e+20, 1e+21], "seebeck_coefficient_microvolt_per_K": {"300 K": [850, 652, 454, 262], "600 K": [920, 722, 523, 325], "900 K": [948, 750, 552, 353]}, "seebeck_coefficient_with_scattering_by_density_of_states_microvolt_per_K": {"300 K": [776, 578, 381, 191], "600 K": [884, 686, 488, 292], "900 K": [930, 732, 533, 336]}, "conductivity_over_relaxation_time_1e18_per_ohm_m_s": {"300 K": [0.0023, 0.023, 0.23, 2.2], "600 K": [0.0016, 0.016, 0.16, 1.6], "900 K": [0.0013, 0.013, 0.13, 1.3]}, "fermi_level_below_the_valence_band_top_eV": {"300 K": [-0.2, -0.14, -0.08, -0.01], "600 K": [-0.45, -0.33, -0.21, -0.09], "900 K": [-0.72, -0.54, -0.36, -0.18]}, "conductivity_mass_in_electron_masses": {"300 K": [12, 12, 12, 13], "600 K": [17, 17, 17, 18], "900 K": [22, 22, 22, 22]}, "seebeck_mass_in_electron_masses": {"300 K": [16, 16, 16, 16], "600 K": [14, 14, 14, 13], "900 K": [11, 11, 11, 11]}, "highest_power_factor_over_relaxation_time_1e10_W_per_m_K2_s": {"300 K": 15, "600 K": 17, "900 K": 16}, "doping_at_that_power_factor_per_cm3": {"300 K": 1e+21, "600 K": 1e+21, "900 K": 1e+21}, "seebeck_coefficient_at_that_power_factor_microvolt_per_K": {"300 K": 262, "600 K": 325, "900 K": 353}, "gap_of_these_bands_eV": 8.06}, "structure": {"cell": {"a": 8.986}, "sites": [["Cs", "8c", 0.25, 0.25, 0.25], ["Na", "4a", 0, 0, 0], ["Er", "4b", 0.5, 0.5, 0.5], ["F", "24e", 0.2608, 0, 0]], "relaxed_in": "r²SCAN", "starting_structure": "a calculated one from the Materials Project"}, "ground_state": {"method": "r²SCAN", "program": "our DFT code", "energy_above_hull_meV_per_atom": 0, "magnetic_order_without_4f_moments": "none"}, "notes_on_the_results": {"notes": ["The holes are so heavy that they may hop rather than move in bands, which the calculation assumes.", "The bands have a gap of 8.06 eV, against a gap of 8.10 eV without spin–orbit coupling. The 4f electrons of Er are held in the core. That leaves out their moments, which would scatter the carriers, and their levels, which may lie in the gap and trap them.", "Within 0.3 eV of their top, the valence bands have maxima at Γ (one valley, shared by 2 bands), at Γ (one valley, shared by 2 bands, 0.03 eV lower), at Γ (one valley, 0.06 eV lower) and at Γ (one valley, 0.18 eV lower).", "The highest power factor is sought among the dopings of 10¹⁷ to 10²¹ per cm³ that give the coefficient the carriers' own sign, and leave the Fermi level within 0.5 eV of the gap. At 300, 600 and 900 K it is still rising at one of those limits."]}, "run_times": {"this_property": ["VASP, r²SCAN single point, 2 runs (10 atoms): 79 s (3×3×3 k-mesh, light settings) and 2.5 min (5×5×5 k-mesh) on 4 vCPUs.", "VASP, r²SCAN single point with band energies (10 atoms, 4×4×4 k-mesh, bands at 34 k-points): 6.2 min on 4 vCPUs (Intel Xeon).", "VASP, r²SCAN+SOC single point with band energies, 3 runs (10 atoms, 4×4×4 k-mesh): from 10 min (bands at 34 k-points) to 17 min (bands at 10 k-points) on 16 vCPUs, summing to 40 min.", "BoltzTraP2, band interpolation and Boltzmann transport (10 atoms, 18 bands, 36 irreducible k-points): 11 s on 4 vCPUs (Intel Xeon).", "BoltzTraP2, band interpolation and search for valleys (10 atoms, 18 bands, 36 irreducible k-points): 4 s on 4 vCPUs (Intel Xeon).", "Together these used 11 vCPU-hours."]}}